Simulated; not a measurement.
{"formula": "V1.875Mn0.125O5", "space_group": "Pmmn", "property": "random alloy", "of": {"alloy": "(V1-xMnx)2O5", "x": 0.062}, "method": {"name": "r²SCAN+rVV10 on a special quasirandom cell of 56 atoms, at 0 K and without the entropy of mixing; the gap is HSE06's without spin–orbit coupling, from that cell's highest filled level to its lowest empty one", "program": "The DFT code, and icet 4.0 for the arrangement", "known_error": "In our tests on 44 magnetic insulators of 3d metals, HSE06 missed the measured gap, mostly an edge of absorption, by 0.7 eV on average, and was usually too wide."}, "notes": ["The gap is that of one small arrangement, whose outermost levels may lie on a few atoms, so it can differ in a larger cell.", "In our tests two codes' mixing energies differed by up to 1.3 meV per atom, which here would be 0.08 eV in the interaction parameter.", "Without a U, r²SCAN's gap in a compound with moments on an open d shell can be several times too narrow, or missing.", "HSE06 can hold up the moments of an open d shell, and open a false gap in a compound that is really a metal, or make a real gap far too wide.", "r²SCAN+rVV10 can choose the wrong magnetic order for an end member, or give one to a crystal that really has none.", "The cell holds a single Mn atom, so it shows an isolated impurity and no clusters.", "The V₂O₅ on the hull lies 13 meV per atom below a measured form, which is in space group Pmmn (COD 2020756)."], "values": {"band_gap_eV": 2.76, "mixing_energy_meV_per_atom": 2.4, "interaction_parameter_eV_per_shared_site": 0.141, "formation_energy_eV_per_atom": -2.423, "net_spin_moment_μB_per_atom": 0.04, "mean_sizes_of_spin_moments_in_atomic_spheres_μB": {"Mn": 1.52}, "density_g_per_cm3": 3.51, "volume_Å3_per_atom": 12.33, "volume_above_vegards_law_percent": 0.0}, "structure": {"origin_choice": 2, "cell": {"a": 3.548, "b": 11.484, "c": 4.235}, "sites": [[{"V": 0.938, "Mn": 0.062}, "4e", 0.25, 0.1013, 0.112], ["O", "2a", 0.25, 0.25, 1.0046], ["O", "4e", 0.25, 0.1031, 0.4843], ["O", "4e", 0.25, 0.5687, 0.9941]], "relaxed_in": "r²SCAN+rVV10", "starting_structure": "one between the relaxed V2O5 and Mn2O5, both begun in the structure of V2O5, which is a measured one from the Crystallography Open Database"}, "ground_state": {"method": "r²SCAN+rVV10", "program": "dft", "energy_above_hull_meV_per_atom": 39}, "notes_on_the_results": {"notes": ["By a learned potential, Mn2O5 would distort in this structure and gain 15 meV per atom. Its energy and volume leave that out, while the alloy's cell was free to distort, so the mixing energy may be too low, and the departure from Vegard's law may be the distortion's.", "Among measured and predicted phases the hull is of V2O5 (P4/n), MnO2 (P4_2/mnm) and solid O2 (C2/m), and lies 37 meV per atom below the end members in this structure, from which the mixing energy is taken.", "The cell's spins were started in the antiferromagnetic order that was found for Mn2O5. No other start was tried, so a lower state may exist, and a real alloy's spins may be disordered. The mixing energy is taken from each end member's own lowest state, which for V2O5 has no moments.", "One atom has most of the cell's spin, so the net moment is an isolated impurity's, and tells of no order.", "The structure is the supercell's average, in V2O5's symmetry, and the atoms lie up to 0.09 Å from its sites. A learned potential took the relaxation's first steps, and DFT finished it.", "The formation energy is relative to bcc V, antiferromagnetic δ-Mn (lower in r²SCAN+rVV10 than its usual form) and O₂ molecules."]}, "run_times": {"this_property": ["r²SCAN+rVV10 single point (14 atoms, 60 k-points, spin-polarised): 15 s on 4 vCPUs (Intel Xeon).", "r²SCAN+rVV10 relaxation, 2 runs (14 atoms): 7 s (224 k-points, 2 steps) and 9 s (60 k-points, 10 steps) on 16 vCPUs (AMD EPYC).", "r²SCAN+rVV10 relaxation (14 atoms, 48 k-points, 2 steps): 8 s on 4 vCPUs (Intel Xeon).", "r²SCAN+rVV10 single point with band energies (14 atoms, 48 k-points, bands at 97 k-points): 4 s on 16 vCPUs (AMD EPYC).", "r²SCAN+rVV10 single point with band energies, 2 runs (14 atoms, 48 k-points): 9 s (bands at 8 k-points) and 10 s (bands at 31 k-points) on 4 vCPUs.", "The learned potential PET-OMat, first guess at the structure, which DFT may not use (14 atoms): 13 s on 4 vCPUs (AMD EPYC).", "r²SCAN+rVV10 single point, 16 runs (14 atoms): from 8 s (100 k-points, light settings) to 25 s (120 k-points, spin-polarised, light settings) on 4 vCPUs (AMD EPYC), summing to 4.2 min.", "r²SCAN+rVV10 single point, 23 runs (spin-polarised): from 4 s (14 atoms, 150 k-points, light settings) to 2.3 min (56 atoms, 75 k-points) on 16 vCPUs (AMD EPYC), summing to 5.6 min.", "r²SCAN+rVV10 relaxation, 17 runs: from 8 s (14 atoms, 100 k-points, spin-polarised, 2 steps) to 76 s (56 atoms, 32 k-points, spin-polarised, 3 steps) on 16 vCPUs (AMD EPYC), summing to 6.7 min.", "r²SCAN+rVV10 single point with band energies, 5 runs (spin-polarised): from 12 s (14 atoms, 240 k-points, bands at 36 k-points) to 7.4 min (56 atoms, 75 k-points, bands at 157 k-points) on 16 vCPUs (AMD EPYC), summing to 12 min.", "The learned potential PET-OMat, relaxations of the shaken end members, with the choice of their supercell (56 atoms): 4.3 min on 4 vCPUs (AMD EPYC).", "icet and the learned potential PET-OMat, search for a special quasirandom structure, and its relaxation to start DFT from (56 atoms): 77 s on 4 vCPUs (AMD EPYC).", "r²SCAN+rVV10 relaxation, unconverged (56 atoms, 32 k-points, spin-polarised, 6 steps): 2.9 min on 16 vCPUs (AMD EPYC).", "HSE06 single point with band energies (56 atoms, 12 k-points, bands at 2 k-points, spin-polarised): 2.3 min on 32 vCPUs (AMD EPYC).", "Together these used 9.3 vCPU-hours.", "Its runs, timed or not, include those on its pure end members."]}}